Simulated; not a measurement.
{"material": "amorphous Si₅₂Al₄₈ oxynitride with 16% N", "family": "silicate glasses and oxynitrides", "design": {"base": "Si", "second": "Al", "second_percent": 48, "third": null, "third_percent": 0, "fourth": null, "fourth_percent": 0, "nitrogen": 16}, "nominal_atomic_percent": {"Al": 18.25, "N": 9.92, "O": 52.06, "Si": 19.77}, "method": "One cell of this glass, which learned potentials quenched from the melt and DFT then relaxed. One cell's values scatter about the glass's. Springs kept the hot anions from pairing. So fast a quench leaves more disorder than a real glass has, and the composition may really crystallise or unmix. VASP then calculated the cells in r²SCAN+rVV10 at one k-point, without spin. A cell counts as relaxed if no force is over 0.15 eV/Å. A learned potential proposes how the ions follow a strain or a field, and directions in which it slides are pinned. That can leave one cell's modulus a fifth too high. The moduli are Voigt's averages, an upper bound. Neighbours are counted within 1.32 times the cation's usual distance to its three nearest anions, and their means are over the cations. The mean bond length averages each kind of bond's median. The formation energy is from the elements' crystals and molecules, whose runs had their own cutoff and k-meshes, with no correction. The electrons' responses are plain r²SCAN's. The spectrum is of independent electrons on a finer mesh, with the empty bands raised by HSE06's shift. Tauc's line is fitted where α is 30,000 to 200,000 per cm, and no gap is given where it ends well below the cells' lowest transitions. The index is at 633 nm, from ε∞ in a finite field, with that spectrum's dispersion.", "check_against_measurements": {"summary": "Against measurements on dense films and bulk glasses of oxides and oxynitrides, this method's mean error, and its root-mean-square error in a change, were: density 1% low and 5% (45 cases); Young's modulus 18% low and 21% (29 cases); index 1% high and 3% (34 cases); dielectric constant κ 3% low and 37% (76 cases); Tauc gap 13% low and 23% (31 cases, and 1 with no value). Over amorphous materials of all sorts, they were 1% high and 2% for 50 bond lengths, and 1% high and 13% for 53 coordination numbers. No formation energy or thermal conductivity was compared.", "properties": {"density": {"bar": "met", "least_change_taken_as_resolved": "12%"}, "Young's modulus": {"bar": "missed, with an error in a change of 21% (23% among films), against a bar of 11% and 64% for predicting no change", "least_change_taken_as_resolved": "26%"}, "refractive index": {"bar": "missed, with an error in a change of 4.1% among films, against a bar of 3.5% and 19% for predicting no change", "least_change_taken_as_resolved": "7%"}, "dielectric constant κ": {"bar": "missed, with an error in a change of 37% (45% among films), against a bar of 15% and 90% for predicting no change", "least_change_taken_as_resolved": "45%"}, "Tauc gap": {"bar": "missed, with an error in a change of 23%, against a bar of 9% and 39% for predicting no change", "least_change_taken_as_resolved": "26%"}, "mean bond length": {"bar": "missed, with an error in a change of 2.7% among films, against a bar of 2% and 22% for predicting no change", "least_change_taken_as_resolved": "4%"}, "mean coordination number": {"bar": "missed, with an error in a change of 13% (15% among films), against a bar of 10% and 69% for predicting no change", "least_change_taken_as_resolved": "17%"}}}, "atoms_in_the_cell": {"Al": 18, "N": 10, "O": 52, "Si": 20}, "density_g_per_cm3": 2.801, "youngs_modulus_gpa": 125.539, "mean_coordination": 4.211, "mean_bond_length_angstrom": 1.736, "formation_energy_ev_per_atom": -2.691, "static_dielectric_constant": 7.201, "refractive_index": 1.66, "tauc_gap_ev": 5.705, "bulk_modulus_gpa": 82.378, "shear_modulus_gpa": 50.376, "electronic_dielectric_constant": 2.71, "hse06_gap_between_levels_at_gamma_ev": 5.102, "failures": [], "structure_from_the_learned_potential": {"cubic_cell_side_angstrom": 10.644, "positions_angstrom": {"Al": [[9.087, 2.339, 1.859], [2.182, 9.218, 1.545], [1.277, 6.339, 2.772], [6.032, 7.726, 5.135], [10.638, 1.701, 4.838], [1.125, 9.237, 8.972], [6.523, 4.23, 9.038], [5.726, 0.169, 4.952], [4.003, 5.489, 4.246], [8.581, 6.201, 3.552], [4.799, 2.244, 10.549], [3.594, 5.145, 9.476], [4.826, 10.144, 1.588], [7.727, 5.211, 6.27], [3.487, 8.556, 4.053], [1.673, 2.31, 9.239], [8.64, 0.498, 9.74], [5.674, 1.317, 7.852]], "N": [[7.943, 4.644, 10.129], [4.438, 4.603, 5.847], [6.435, 6.466, 6.42], [7.591, 10.37, 5.156], [0.424, 3.496, 4.674], [5.086, 1.551, 6.121], [1.546, 0.372, 9.159], [2.087, 3.518, 2.167], [1.063, 5.728, 1.015], [7.42, 2.622, 2.477]], "O": [[3.121, 2.798, 4.524], [8.874, 2.242, 9.376], [9.764, 1.044, 6.325], [8.259, 6.109, 1.897], [0.986, 6.614, 8.863], [4.39, 5.039, 2.623], [7.77, 7.74, 4.305], [7.964, 2.422, 5.261], [2.271, 4.345, 8.624], [3.54, 6.789, 9.918], [3.934, 6.99, 7.339], [0.841, 2.16, 7.648], [9.604, 6.832, 10.403], [1.154, 5.453, 6.455], [5.052, 9.223, 5.096], [0.791, 3.142, 10.455], [7.544, 9.823, 9.959], [2.203, 5.321, 4.025], [10.065, 9.023, 5.016], [2.125, 8.593, 5.138], [8.886, 9.546, 2.779], [2.915, 9.033, 8.696], [0.763, 10.139, 1.948], [4.571, 7.099, 4.268], [2.192, 7.761, 2.619], [5.456, 8.437, 9.05], [4.58, 2.559, 1.823], [3.553, 9.716, 2.731], [5.82, 2.63, 9.16], [7.099, 7.126, 10.372], [7.723, 4.078, 7.682], [1.086, 8.391, 10.609], [10.431, 6.072, 3.855], [3.247, 1.841, 9.958], [9.247, 0.798, 0.9], [5.809, 0.97, 0.783], [5.641, 0.501, 3.184], [9.881, 1.32, 3.202], [9.863, 10.434, 8.717], [9.366, 5.528, 6.003], [5.809, 8.858, 1.081], [10.237, 4.473, 8.429], [3.378, 10.099, 0.373], [4.091, 4.116, 0.149], [10.007, 3.764, 1.832], [5.642, 3.072, 4.111], [5.109, 5.076, 8.463], [0.831, 9.757, 7.097], [1.171, 0.427, 4.878], [7.645, 4.815, 4.359], [7.38, 0.958, 7.577], [4.641, 0.275, 8.739]], "Si": [[9.947, 10.619, 2.185], [0.984, 5.194, 8.039], [4.536, 2.948, 5.364], [8.906, 3.786, 8.987], [0.076, 5.095, 5.272], [7.25, 3.249, 4.044], [0.559, 6.835, 10.467], [0.327, 0.619, 7.798], [8.227, 6.142, 0.287], [8.587, 9.239, 4.362], [5.982, 1.773, 2.251], [1.91, 3.638, 3.872], [8.129, 0.993, 6.157], [4.007, 7.83, 8.773], [0.929, 9.581, 5.441], [4.98, 5.793, 6.939], [3.703, 3.936, 1.743], [6.516, 8.638, 10.298], [3.215, 0.093, 9.471], [0.78, 4.026, 1.12]]}}, "structure_relaxed_by_dft": {"cubic_cell_side_angstrom": 10.618, "positions_angstrom": {"Al": [[9.065, 2.342, 1.846], [2.189, 9.217, 1.552], [1.286, 6.331, 2.752], [6.016, 7.705, 5.124], [10.604, 1.696, 4.833], [1.064, 9.252, 8.965], [6.512, 4.22, 9.026], [5.709, 0.164, 4.948], [3.987, 5.471, 4.242], [8.556, 6.192, 3.545], [4.798, 2.233, 10.523], [3.588, 5.14, 9.467], [4.825, 10.12, 1.59], [7.723, 5.232, 6.276], [3.483, 8.533, 4.046], [1.685, 2.337, 9.193], [8.621, 0.474, 9.707], [5.661, 1.301, 7.84]], "N": [[7.939, 4.595, 10.125], [4.41, 4.587, 5.847], [6.407, 6.459, 6.414], [7.583, 10.343, 5.143], [0.414, 3.488, 4.664], [5.076, 1.539, 6.112], [1.531, 0.405, 9.145], [2.078, 3.489, 2.151], [1.09, 5.715, 0.999], [7.405, 2.636, 2.469]], "O": [[3.115, 2.782, 4.504], [8.878, 2.206, 9.309], [9.747, 1.036, 6.336], [8.204, 6.103, 1.896], [0.976, 6.604, 8.834], [4.39, 5.008, 2.631], [7.747, 7.719, 4.298], [7.964, 2.418, 5.258], [2.272, 4.33, 8.603], [3.511, 6.781, 9.915], [3.888, 6.964, 7.332], [0.876, 2.168, 7.592], [9.577, 6.807, 10.389], [1.171, 5.451, 6.429], [5.036, 9.198, 5.093], [0.77, 3.143, 10.408], [7.513, 9.784, 9.918], [2.192, 5.304, 4.006], [10.045, 8.978, 5.017], [2.126, 8.552, 5.135], [8.888, 9.5, 2.77], [2.866, 9.023, 8.689], [0.775, 10.151, 1.925], [4.56, 7.077, 4.253], [2.195, 7.759, 2.61], [5.414, 8.417, 9.02], [4.572, 2.538, 1.821], [3.555, 9.712, 2.742], [5.808, 2.619, 9.129], [7.07, 7.078, 10.3], [7.703, 4.073, 7.66], [1.068, 8.386, 10.589], [10.408, 6.068, 3.82], [3.238, 1.849, 9.94], [9.207, 0.796, 0.891], [5.814, 0.965, 0.779], [5.645, 0.487, 3.177], [9.841, 1.319, 3.198], [9.867, 10.361, 8.711], [9.354, 5.559, 5.973], [5.794, 8.818, 1.078], [10.213, 4.461, 8.383], [3.373, 10.078, 0.383], [4.095, 4.107, 0.153], [9.983, 3.767, 1.83], [5.633, 3.058, 4.112], [5.096, 5.069, 8.457], [0.847, 9.754, 7.074], [1.16, 0.42, 4.841], [7.634, 4.812, 4.36], [7.364, 0.93, 7.569], [4.621, 0.27, 8.724]], "Si": [[9.923, 10.599, 2.175], [0.987, 5.187, 8.011], [4.519, 2.934, 5.362], [8.894, 3.76, 8.959], [0.087, 5.097, 5.246], [7.239, 3.249, 4.043], [0.559, 6.824, 10.44], [0.332, 0.634, 7.772], [8.197, 6.108, 0.285], [8.572, 9.206, 4.357], [5.98, 1.77, 2.255], [1.897, 3.617, 3.854], [8.111, 0.984, 6.149], [3.957, 7.82, 8.757], [0.935, 9.552, 5.427], [4.957, 5.782, 6.933], [3.697, 3.916, 1.741], [6.487, 8.595, 10.259], [3.189, 0.102, 9.456], [0.78, 4.018, 1.107]]}}, "run_times": ["melt and quench on the learned potential PET-MAD-S 1.6 (with VASP's single points, to correct its pressure), 6 runs (100 to 105 atoms): 4,700 to 5,050 s each on 4 vCPUs (AMD EPYC).", "r²SCAN+rVV10 relaxation in VASP, 6 runs (100 to 105 atoms): 164 to 371 s each on 16 vCPUs (AMD EPYC, Intel Xeon).", "r²SCAN response to a field in VASP, 4 runs (100 to 105 atoms): 470 to 1,379 s each on 16 vCPUs (AMD EPYC, Intel Xeon).", "r²SCAN+rVV10 force constants in VASP, 4 runs (100 to 105 atoms): 327 to 709 s each on 16 vCPUs (AMD EPYC, Intel Xeon).", "r²SCAN+rVV10 elastic constants in VASP, 6 runs (100 to 105 atoms): 540 to 923 s each on 16 vCPUs (AMD EPYC, Intel Xeon).", "HSE06 levels in VASP, 4 runs (100 to 105 atoms): 92 to 145 s each on 16 vCPUs (AMD EPYC, Intel Xeon).", "r²SCAN optical spectrum in VASP, 4 runs (100 to 105 atoms): 357 to 500 s each on 16 vCPUs (AMD EPYC, Intel Xeon)."]}